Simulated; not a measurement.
{"formula": "Zr2AgAu", "space_group": "P4mm", "property": "relaxed structure and formation energy", "method": {"name": "r²SCAN", "program": "our DFT code", "known_error": "On alloys and other crystals with few anions or none in our tests, it missed measured formation enthalpies by 0.05 eV per atom and volumes by 1.5% on average. Its competing phases and elements may have used one too. Put on one zero, their energies agreed within 0.13 meV per atom in nine of ten, but about one magnetic run in fifty ended in another state."}, "notes": ["A learned potential took the relaxation's first steps, and DFT finished it. No distortion of lower symmetry was looked for, except any that an order of spins or orbitals brings, so the crystal may be unstable against one.", "The values with spin–orbit coupling rest on a further run, with no atom moved. All the others leave it out. In our tests on six compounds, our DFT code and VASP differed by 0.01 eV per atom on average in the coupling's effect on the formation energy.", "The hull is built from a list of measured and predicted phases of these elements, in the same method. Most of those were relaxed by a learned potential and then loosely by DFT, which in a few left the potential's cell as it was.", "In our tests the cohesive energies of 22 transition metals missed by 0.4 eV per atom on average, and a compound carries its elements' errors in proportion.", "The states at the Fermi level are averaged over about 0.1 eV.", "A label such as Zr1 counts that element's sites, in the structure's order.", "The formation energy is relative to ω-Zr (lower in r²SCAN than its usual form), fcc Ag and fcc Au."], "values": {"formation_energy_eV_per_atom": -0.368, "energy_above_hull_meV_per_atom": 0, "cohesive_energy_eV_per_atom": 4.79, "band_gap_eV": 0.0, "states_at_fermi_level_per_eV_per_atom": 0.52, "unenhanced_sommerfeld_coefficient_mJ_per_K2_per_mol_of_atoms": 1.22, "density_g_per_cm3": 10.15, "volume_Å3_per_atom": 19.93, "magnetic_order": "none", "formation_energy_with_spin_orbit_eV_per_atom": -0.381, "band_gap_with_spin_orbit_eV": 0.0, "states_at_fermi_level_with_spin_orbit_per_eV_per_atom": 0.52, "dimensions_of_bonding": 3, "is_polar": true, "nearest_neighbours_Å": {"Zr–Au": 2.89, "Zr–Ag": 2.92}, "neighbours": {"Zr1": "4 Au at 2.89 Å, 2 Ag at 3.02 and 3.45 Å and 8 Zr (4 at 3.13 and 4 at 3.51 Å)", "Zr2": "4 Ag at 2.92 Å, 2 Au at 3.09 and 3.38 Å and 8 Zr (4 at 3.13 and 4 at 3.51 Å)", "Ag": "6 Zr (4 at 2.92, 1 at 3.02 and 1 at 3.45 Å) and 4 Au at 2.93 Å", "Au": "6 Zr (4 at 2.89, 1 at 3.09 and 1 at 3.38 Å) and 4 Ag at 2.93 Å"}, "shortest_distances_of_other_pairs_Å": {"Ag–Ag": 3.51, "Au–Au": 3.51}, "lowest_mixture_of_other_formulas": [{"formula": "Zr4AgAu3", "space_group": "P4mm", "share_of_atoms": 0.5, "formation_energy_eV_per_atom": -0.486, "structure_is_from": "OQMD"}, {"formula": "Zr4Ag3Au", "space_group": "P4mm", "share_of_atoms": 0.5, "formation_energy_eV_per_atom": -0.247, "structure_is_from": "OQMD"}], "energy_above_that_mixture_meV_per_atom": -2}, "structure": {"cell": {"a": 3.512, "c": 6.464}, "sites": [["Zr", "1a", 0, 0, 0], ["Zr", "1b", 0.5, 0.5, 0.2954], ["Ag", "1a", 0, 0, 0.5334], ["Au", "1b", 0.5, 0.5, 0.7727]], "relaxed_in": "r²SCAN", "before_relaxation": {"source": "a calculated one from the Open Quantum Materials Database", "space_group": "P4mm", "cell": {"a": 3.529, "c": 6.482}, "sites": [["Zr", "1a", 0, 0, 0], ["Zr", "1b", 0.5, 0.5, 0.2916], ["Ag", "1a", 0, 0, 0.53], ["Au", "1b", 0.5, 0.5, 0.7723]]}}, "notes_on_the_results": {"notes": ["Another structure of this formula, one from OQMD in space group Pmma, lies 1 meV per atom below the crystal, which counts as a tie, and has nearly the same volume.", "No lower state came from starting with parallel spins."]}, "run_times": {"relaxation_and_ground_state": ["The learned potential PET-MAD, first guess at the structure, which DFT may not use (4 atoms): 13 s on 4 vCPUs (AMD EPYC).", "Our DFT code, r²SCAN single point, 4 runs (4 atoms): from 8 s (384 k-points, light settings) to 11 s (384 k-points, spin-polarised, light settings) on 4 vCPUs (AMD EPYC), summing to 39 s.", "Our DFT code, r²SCAN relaxation (4 atoms, 486 k-points, 4 steps): 13 s on 4 vCPUs (AMD EPYC).", "Our DFT code, r²SCAN relaxation (4 atoms, 2,700 k-points, 6 steps): 17 s on 16 vCPUs (AMD EPYC).", "Our DFT code, r²SCAN single point with band energies (4 atoms, 512 k-points, bands at 242 k-points): 21 s on 4 vCPUs (AMD EPYC).", "Our DFT code, r²SCAN single point with density of states (4 atoms, 1,728 k-points): 18 s on 4 vCPUs (AMD EPYC).", "Our DFT code, r²SCAN+SOC single point with density of states (4 atoms, 1,728 k-points): 20 s on 16 vCPUs (AMD EPYC).", "Together these used 17 vCPU-minutes."]}}